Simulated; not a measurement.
{"material": "amorphous P₀.₇Ti₀.₃O₂.₃₅ on Ge₇Sn", "family": "amorphous insulators on silicon, germanium and other cubic channels", "design": {"channel": "Ge7Sn", "host": "P", "guest": "Ti", "share": 0.3, "nitrogen": 0}, "what": "one cell of amorphous P₀.₇Ti₀.₃O₂.₃₅", "formula": "Ti10O75P22", "method": "Quenched from the melt with the learned potential PET-MAD, which also gave the vibrations, and relaxed with its cell in r²SCAN (our DFT code). The gap with vibrations is from one snapshot, so its difference from the gap at rest is noisy. A gap is at Γ. It passes over one filled level for every 20 anions, and up to as many empty ones that are spread over fewer than ten atoms. The optical permittivity is from r²SCAN in VASP.", "check_against_measurements": {"summary": "This method failed its check, against internal photoemission from one group on 12 channels and photoemission from seven groups on silicon. Between channels, a change in the insulator's conduction edge over the channel's valence edge was 0.68 eV off (root mean square), where 0.5 was allowed and predicting no change gives 0.70. A change of insulator was 0.69 eV off for electrons, against 0.64, and 0.87 for holes, against 0.92. Without silica, both were about twice as far off as predicting no change. Against internal photoemission, the conduction edges of insulators other than silica lay 0.5 eV too low on silicon, on average, and 0.5 eV too high on germanium. Barriers for holes were 0.7 eV too high on average, and Al₂O₃'s and HfO₂'s on silicon 0.9 to 2.3 eV too high. Nine of the alloy channels weren't compared, SiGe among them. The channel's gap, which the barrier for electrons subtracts, is unchecked, as are the density, the permittivity and the bonds.", "properties": {}}, "caveats": ["By our own rule, a cell is partly crystallised if its cations' strongest Bragg peak is over half a perfect crystal's. Glassy ones have 0.15 to 0.4 of it, and some lie between.", "The hybrid's gaps of these glasses can miss those of real films by about 2 eV either way. Silica's is 9.9 eV against a measured 8.9 (Afanas'ev and Stesmans, 2000)."], "quench_ps": 14.1, "partly_crystallised": false, "density_g_cm3": 2.313, "optical_permittivity_zz": 2.578, "gap_ev": {"r2scan": 2.991, "hse06": 4.306, "dielectric_dependent_pbe0": 6.505, "dielectric_dependent_pbe0_with_vibrations": 6.147}, "cations": {"P": {"anions_around": 4.0, "median_bond_angstrom": 1.542}, "Ti": {"anions_around": 5.7, "median_bond_angstrom": 1.948}}, "largest_force_left_ev_angstrom": 0.02, "structure_from_learned_potential": {"lattice_angstrom": [[12.102, 0.0, 0.0], [0.0, 12.102, 0.0], [0.0, 0.0, 12.102]], "sites_fractional": [["P", 0.8063, 0.7534, 0.7838], ["O", 0.0482, 0.6379, 0.7378], ["O", 0.0663, 0.065, 0.8389], ["P", 0.9007, 0.7568, 0.4548], ["O", 0.5312, 0.0069, 0.016], ["O", 0.7355, 0.028, 0.0408], ["O", 0.6131, 0.6103, 0.351], ["O", 0.7772, 0.6887, 0.2398], ["O", 0.7488, 0.755, 0.8956], ["O", 0.645, 0.3236, 0.3068], ["O", 0.1913, 0.5141, 0.1247], ["O", 0.3477, 0.3468, 0.8878], ["O", 0.8263, 0.437, 0.6469], ["O", 0.1517, 0.8549, 0.805], ["Ti", 0.2087, 0.0303, 0.8605], ["P", 0.7074, 0.3353, 0.2022], ["O", 0.3373, 0.5545, 0.9092], ["O", 0.4902, 0.3713, 0.5504], ["P", 0.0183, 0.5446, 0.4342], ["Ti", 0.7675, 0.1779, 0.9845], ["O", 0.4677, 0.2098, 0.7868], ["P", 0.2293, 0.8719, 0.7037], ["P", 0.974, 0.1526, 0.8258], ["O", 0.5794, 0.1784, 0.5755], ["O", 0.8892, 0.1174, 0.9131], ["O", 0.679, 0.3121, 0.7151], ["O", 0.8629, 0.3286, 0.9736], ["Ti", 0.6036, 0.7239, 0.9497], ["O", 0.0359, 0.2604, 0.8828], ["O", 0.1252, 0.5145, 0.3901], ["O", 0.6388, 0.5078, 0.6618], ["O", 0.5653, 0.1256, 0.3555], ["P", 0.5403, 0.5637, 0.7277], ["P", 0.3888, 0.3892, 0.4721], ["O", 0.349, 0.8204, 0.7307], ["O", 0.9362, 0.1762, 0.7142], ["O", 0.4262, 0.073, 0.2033], ["O", 0.9544, 0.2724, 0.3093], ["O", 0.6177, 0.9906, 0.2041], ["Ti", 0.0356, 0.7729, 0.6991], ["P", 0.4093, 0.4608, 0.8935], ["O", 0.7291, 0.2329, 0.1354], ["P", 0.9303, 0.386, 0.2822], ["P", 0.5385, 0.8403, 0.4164], ["Ti", 0.6066, 0.1757, 0.7197], ["O", 0.1583, 0.3058, 0.1313], ["O", 0.6491, 0.4157, 0.1158], ["P", 0.6339, 0.9645, 0.0743], ["O", 0.3687, 0.9557, 0.8836], ["O", 0.4708, 0.6305, 0.6565], ["Ti", 0.5684, 0.2723, 0.4506], ["P", 0.3925, 0.7621, 0.0992], ["P", 0.7082, 0.4008, 0.6297], ["O", 0.2837, 0.692, 0.0885], ["P", 0.7083, 0.6918, 0.338], ["O", 0.938, 0.7598, 0.5782], ["O", 0.59, 0.6218, 0.8303], ["O", 0.482, 0.4569, 0.785], ["O", 0.2465, 0.9955, 0.6978], ["O", 0.2339, 0.0385, 0.0077], ["O", 0.7815, 0.6921, 0.452], ["O", 0.8969, 0.8629, 0.3996], ["O", 0.8281, 0.6329, 0.7479], ["O", 0.2695, 0.1697, 0.8307], ["O", 0.2786, 0.3801, 0.5189], ["O", 0.9603, 0.4424, 0.8235], ["O", 0.4606, 0.7292, 0.1977], ["O", 0.9152, 0.8177, 0.7912], ["O", 0.1714, 0.811, 0.6113], ["Ti", 0.9364, 0.5324, 0.7005], ["O", 0.9961, 0.5309, 0.5585], ["O", 0.6845, 0.0372, 0.7091], ["O", 0.3602, 0.8838, 0.1066], ["O", 0.5424, 0.8415, 0.8163], ["O", 0.2956, 0.615, 0.2763], ["O", 0.4066, 0.1755, 0.9858], ["O", 0.7299, 0.8066, 0.6968], ["O", 0.4532, 0.7435, 0.989], ["O", 0.4762, 0.9845, 0.7034], ["O", 0.0494, 0.4314, 0.0005], ["O", 0.642, 0.8406, 0.0579], ["O", 0.8157, 0.4055, 0.2195], ["O", 0.1077, 0.6918, 0.2054], ["O", 0.575, 0.8861, 0.5277], ["O", 0.6705, 0.1877, 0.8858], ["P", 0.3774, 0.2198, 0.8728], ["P", 0.5222, 0.0412, 0.2783], ["O", 0.6916, 0.3633, 0.5121], ["O", 0.4164, 0.5049, 0.4145], ["O", 0.9817, 0.6669, 0.4032], ["O", 0.01, 0.4477, 0.1976], ["P", 0.1095, 0.4141, 0.1192], ["O", 0.4975, 0.4393, 0.9907], ["P", 0.4337, 0.9033, 0.7899], ["P", 0.2102, 0.6338, 0.1854], ["Ti", 0.4477, 0.6136, 0.3204], ["P", 0.9698, 0.3649, 0.9219], ["O", 0.4816, 0.9368, 0.3483], ["O", 0.43, 0.3009, 0.384], ["O", 0.4573, 0.7469, 0.42], ["O", 0.6134, 0.6034, 0.0494], ["P", 0.5556, 0.5002, 0.0916], ["O", 0.9184, 0.4733, 0.3777], ["O", 0.4793, 0.5119, 0.187], ["Ti", 0.6211, 0.9139, 0.6751], ["Ti", 0.3785, 0.0302, 0.0551], ["O", 0.6455, 0.8124, 0.3505]]}, "structure_after_r2scan": {"lattice_angstrom": [[11.888, -0.047, -0.74], [-0.047, 12.283, 0.044], [-0.74, 0.044, 11.648]], "sites_fractional": [["P", 0.7967, 0.7516, 0.8158], ["O", 0.0448, 0.628, 0.8099], ["O", 0.0387, 0.093, 0.7781], ["P", 0.9107, 0.7194, 0.4917], ["O", 0.5349, 0.0113, 0.0127], ["O", 0.7469, 0.0235, 0.0638], ["O", 0.6152, 0.6133, 0.3314], ["O", 0.7845, 0.697, 0.2404], ["O", 0.7467, 0.7661, 0.9288], ["O", 0.6957, 0.3025, 0.3366], ["O", 0.2095, 0.508, 0.1258], ["O", 0.3622, 0.3409, 0.8523], ["O", 0.8025, 0.4834, 0.6222], ["O", 0.1484, 0.868, 0.8159], ["Ti", 0.1933, 0.0555, 0.8111], ["P", 0.7292, 0.336, 0.2231], ["O", 0.3244, 0.5355, 0.9064], ["O", 0.4325, 0.3121, 0.4913], ["P", 0.0531, 0.5229, 0.4883], ["Ti", 0.7914, 0.169, 0.014], ["O", 0.4956, 0.2078, 0.7684], ["P", 0.2065, 0.8598, 0.7023], ["P", 0.9449, 0.1587, 0.8248], ["O", 0.6233, 0.1964, 0.5784], ["O", 0.9102, 0.1079, 0.9348], ["O", 0.6802, 0.3556, 0.7257], ["O", 0.8777, 0.3145, 0.003], ["Ti", 0.6008, 0.7304, 0.9696], ["O", 0.0177, 0.2673, 0.8682], ["O", 0.1723, 0.5291, 0.4767], ["O", 0.6167, 0.544, 0.6588], ["O", 0.5513, 0.1216, 0.3674], ["P", 0.5218, 0.5909, 0.7269], ["P", 0.3842, 0.3752, 0.3774], ["O", 0.3309, 0.8154, 0.7371], ["O", 0.8455, 0.1889, 0.7382], ["O", 0.4205, 0.072, 0.1853], ["O", 0.9794, 0.2498, 0.2988], ["O", 0.6245, 0.0074, 0.2176], ["Ti", 0.031, 0.7567, 0.7553], ["P", 0.4081, 0.458, 0.8808], ["O", 0.7352, 0.2418, 0.1429], ["P", 0.9691, 0.367, 0.293], ["P", 0.5517, 0.8417, 0.4116], ["Ti", 0.6624, 0.1956, 0.7273], ["O", 0.1769, 0.2989, 0.1151], ["O", 0.6467, 0.4235, 0.158], ["P", 0.6381, 0.9693, 0.0877], ["O", 0.366, 0.9759, 0.8581], ["O", 0.4468, 0.6617, 0.6536], ["Ti", 0.5708, 0.2722, 0.4369], ["P", 0.379, 0.7673, 0.0829], ["P", 0.6838, 0.4395, 0.6298], ["O", 0.266, 0.6977, 0.0708], ["P", 0.713, 0.6936, 0.3319], ["O", 0.9265, 0.6947, 0.6258], ["O", 0.5808, 0.6372, 0.8407], ["O", 0.4684, 0.4791, 0.7696], ["O", 0.2119, 0.9766, 0.6619], ["O", 0.2243, 0.0604, 0.9629], ["O", 0.7834, 0.6768, 0.4582], ["O", 0.9316, 0.8313, 0.4606], ["O", 0.8163, 0.6318, 0.7934], ["O", 0.2847, 0.1709, 0.7737], ["O", 0.264, 0.3657, 0.3366], ["O", 0.9118, 0.4365, 0.8308], ["O", 0.4512, 0.7405, 0.1946], ["O", 0.9102, 0.8153, 0.8217], ["O", 0.1368, 0.7749, 0.6335], ["Ti", 0.9235, 0.5455, 0.7186], ["O", 0.018, 0.4998, 0.6092], ["O", 0.6771, 0.036, 0.7335], ["O", 0.3468, 0.8877, 0.0736], ["O", 0.5379, 0.8534, 0.8287], ["O", 0.2887, 0.6365, 0.2759], ["O", 0.4142, 0.1742, 0.9598], ["O", 0.7164, 0.8016, 0.7161], ["O", 0.441, 0.7394, 0.9796], ["O", 0.4564, 0.962, 0.6717], ["O", 0.0505, 0.4338, 0.0004], ["O", 0.6365, 0.8458, 0.0836], ["O", 0.843, 0.4051, 0.2387], ["O", 0.0876, 0.6704, 0.1683], ["O", 0.5984, 0.8992, 0.5213], ["O", 0.6927, 0.1949, 0.9035], ["P", 0.3977, 0.2176, 0.8367], ["P", 0.5175, 0.041, 0.2759], ["O", 0.6358, 0.402, 0.5114], ["O", 0.4258, 0.4993, 0.3977], ["O", 0.9845, 0.6296, 0.4407], ["O", 0.0446, 0.4323, 0.2129], ["P", 0.1299, 0.4064, 0.1211], ["O", 0.5105, 0.4391, 0.9839], ["P", 0.4248, 0.9043, 0.7788], ["P", 0.2028, 0.6339, 0.1679], ["Ti", 0.448, 0.6199, 0.3155], ["P", 0.959, 0.3627, 0.9285], ["O", 0.4817, 0.9299, 0.3325], ["O", 0.4749, 0.3298, 0.3035], ["O", 0.4754, 0.7456, 0.4235], ["O", 0.618, 0.6049, 0.066], ["P", 0.555, 0.5034, 0.0995], ["O", 0.9829, 0.4309, 0.4095], ["O", 0.462, 0.5238, 0.1704], ["Ti", 0.6144, 0.9175, 0.6843], ["Ti", 0.375, 0.0348, 0.0256], ["O", 0.655, 0.8126, 0.3477]]}, "run_times": ["r²SCAN and HSE06 on the channel's crystal in our DFT code (8 atoms): 55 s on 16 vCPUs (Intel Xeon).", "melt, quench and vibrations of the glass with PET-MAD, 6 runs (107 atoms): 1,302 to 2,799 s each on 4 vCPUs (AMD EPYC, Intel Xeon).", "r²SCAN relaxation of the glass in our DFT code, 6 runs (107 atoms): 359 to 962 s each on 16 vCPUs (AMD EPYC).", "levels of the glass in our DFT code, once with HSE06 and twice with dielectric-dependent PBE0, 6 runs (107 atoms): 219 to 554 s each on 16 vCPUs (AMD EPYC, Intel Xeon).", "melt and quench of the insulator on the channel with PET-MAD, 10 runs (238 atoms): 815 to 1,969 s each on 16 vCPUs (AMD EPYC, Intel Xeon).", "r²SCAN relaxation of the stack in our DFT code, 10 runs (238 atoms): 345 to 778 s each on 16 vCPUs (AMD EPYC, Intel Xeon)."]}